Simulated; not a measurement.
{"property": "binding of a point defect to a dislocation", "host": "Ge", "host_structure": "diamond-cubic", "dislocation": "perfect screw dislocation", "burgers_vector": "1/2⟨110⟩, 4.02 Å long", "line": "⟨110⟩", "form": "glide set, reconstructed with a double period, which in r²SCAN lies 0.06 eV/Å above the lowest form found", "defect": "interstitial Cl", "series": ["Interstitials at the perfect screw dislocation (glide set) in Ge, by defect", "Interstitial Cl at the dislocations of Ge, by dislocation", "Interstitial Cl at the perfect screw dislocation (glide set) in diamond-cubic elements, by host"], "definition": "The defect's energy in the perfect crystal less that at its best place found at the core, each over the same cell without it, so that a positive value means attraction. The defect is defined by the atoms added and removed, and may take any shape. The main value has the Fermi level 48% of the way up each method's own gap, which is about as near to the middle as the clean cores stay neutral in HSE06, and on each side the charge that HSE06 makes stable there, among those found. The cores' own bands keep their filling.", "cell": "A periodic cell of 576 atoms, 16.1 Å long along the line, has two straight dislocations of opposite sign. Each lies 20 Å from the nearest other, and the cell was strained to cancel its mean stress, except along the line. They were begun undissociated, and the cell is too small for widely split partials. One dislocation takes the defect.", "method": "Plane-wave PAW DFT in our DFT code, at 0 K, with no vibrations or spin–orbit coupling. Every run has a cutoff of 330 eV (the middle of its fade, and below the program's default for many elements), with our DFT code's larger frozen core for Ge, and Gaussian smearing of 0.01 eV. r²SCAN relaxed the structures, at its own lattice. The values in HSE06 and a dielectric-dependent r²SCAN hybrid (5.6% exact exchange, which is 1/ε∞ in r²SCAN) are single points on those. Each supercell's energy follows our DFT code's search for lower electronic states, magnetic ones included. The reference is a perfect supercell of 576 atoms with the same length along the line. Forces are under 0.02 eV/Å, at the k-point (¼, ¼, ¼). Charged cells have Kumagai and Oba's correction, with r²SCAN's static permittivity (a mean of 17.7), and the two cells are aligned by the potential at the atoms farthest from the cores. A charge counts only where our own test finds its carriers bound to the defect, and not spread through the cell or along a core. A carrier that only a hybrid's own relaxation would trap is missed.", "search": "At the core the learned potential PET-MAD made 96 relaxations, from unlike hollows and other places and from random leaps. At each charge of the main search another learned potential relaxed 76 starts. DFT relaxed 8 structures: the lowest of those, and at other charges its own lowest. The perfect crystal was searched likewise, with 12 in DFT.", "known_errors": "This kind of calculation missed its small check against measurements. In Si, r²SCAN binds neutral O 44% and neutral B 90% more strongly than measured, and neutral Au 53% more weakly, though measurements average over sites. A weaker check of sites, mostly against images of nitride alloys, passed with 9 of 10: in eight cases in GaN, AlN and diamond (four from one experiment) r²SCAN puts the solute on the observed side of the core, as its size alone would, and in GaN it picks the dislocation that gathers more Al, but not the one that gathers more Mg. Binding energies in other hosts, and the charge levels, are unchecked. In 15 repeats, a cell with 1.8 times the atoms changed r²SCAN's binding by 0.025 eV (3%) on average, and by up to 0.08 eV (20%) for a charged dopant in GaAs. In 5, a longer line changed it by 0.016 eV (1%) on average. In 29 random cases, two searches from different seeds, one twice as wide and neither with exchanges of atoms, gave main values within 0.05 eV in 25. For a vacancy and an interstitial in SiC they differed by 0.6 and 0.7 eV (19 and 66%). In 6 cases the energy at some charge differed by over 0.1 eV, so the other charges and the levels are less sure. On 67 bindings in 14 semiconductors, r²SCAN in VASP differed by 0.024 eV (2%) on average, and at most by 0.18 eV (43%), for Cu in InP. That leaves out five in which VASP ended in another spin state, and those in which it gave no value. In 58 tests of r²SCAN, PBEsol and RPBE on small cells, these settings gave forces within 0.5% of those at 600 eV with the default cores.", "doubts": ["Some of these results are doubtful; see the notes after them."], "charge": {"at_the_core": 1, "in_the_perfect_crystal": 1}, "binding_energy_eV": {"r²SCAN": 2.5, "HSE06": 2.49, "dielectric-dependent r²SCAN hybrid": 2.54}, "agreement": "All find attraction. They span 0.05 eV, or 2% of their mean size.", "by_charge": {"+1": {"r²SCAN at the core": "2 Ge at 2.40 Å, 0.0 μB", "r²SCAN in the perfect crystal": "2 Ge at 2.27 Å, 0.0 μB", "binding_eV": {"r²SCAN": 2.5, "HSE06": 2.49}}, "0": {"r²SCAN at the core": "leaves electrons in a band", "r²SCAN in the perfect crystal": "2 Ge at 2.25–2.44 Å, 1.0 μB, and metastable, as freeing carriers to a band gains 0.23 eV"}, "−1": {"r²SCAN at the core": "1 Ge at 2.25 Å, 0.0 μB", "r²SCAN in the perfect crystal": "2 Ge at 2.20–2.74 Å, 0.0 μB, and metastable, as freeing carriers to a band gains 0.51 eV"}, "−3": {"r²SCAN at the core": "leaves electrons in a band", "r²SCAN in the perfect crystal": "not calculated"}}, "charge_levels": {"about": "Transitions between the charges that count, in eV above the perfect crystal's valence edge, so with no shallow, hydrogen-like ones. HSE06 has only the charges that r²SCAN makes stable in or near its gap, at the core or in the crystal. The core's are given only within the window in which the clean core stays neutral, as judged by the clean array's bands and by opening a bond to trap two carriers.", "r²SCAN": {"crystal's_gap": 0.34, "in_the_perfect_crystal": "none found", "window": [0.05, 0.15], "at_the_core": "none found", "binding_eV_with_the_Fermi_level_at_the_window's_ends": [2.5, 2.5]}, "HSE06": {"crystal's_gap": 0.77, "in_the_perfect_crystal": "none found", "window": [0.17, 0.42], "at_the_core": "none found", "binding_eV_with_the_Fermi_level_at_the_window's_ends": [2.49, 2.49]}}, "by_place": {"about": "r²SCAN's binding at each unlike place that it relaxed, with the charge −1 there and in the perfect crystal. It leaves out 2 where the defect didn't hold that charge or the other dislocation changed, which may be lower.", "columns": ["x from the core's middle (Å)", "y", "the clean site's volume (% over the crystal's)", "nearest atoms", "binding (eV)"], "rows": [[0.1, 0.3, 4.4, "1 Ge at 2.25 Å", 3.13], [2.0, 2.6, 2.7, "1 Ge at 2.23 Å", 3.02]]}, "structures_in_r²SCAN": {"about": "Of the main states. Atoms are given in Å from the guest, with z along the line, and at the core y normal to {111}. The crystal's nearest neighbours are 2.46 Å apart. An interstitial's clean site is the six nearest atoms of the clean cell. A Löwdin charge depends on its basis, and suits only a comparison of the two places.", "clean_core": {"period_ang": 8.03, "in_8.03_ang_of_line": {"rings_of_3_4_5_or_7_atoms": {"5": 4, "7": 8}, "atoms_without_their_four_usual_neighbours": {}}, "shortest_and_longest_bonds_ang": {"Ge–Ge": [2.4, 2.64]}, "least_and_greatest_bond_angle_deg": [92, 126]}, "at_the_core": {"ang_from_the_core's_middle": 0.0, "clean_site's_Voronoi_volume_percent_over_the_crystal's": 5.4, "electron's_potential_energy_at_the_clean_site_over_the_far_atoms'_eV": -0.0, "nearest_atoms": "2 Ge at 2.40 Å", "host_atoms_that_moved_over_0.3_bonds": 2, "Lowdin_charge_e": -0.14, "moment_added_to_the_cell_muB": 0.0, "charge_correction_eV": 0.04, "atoms": ["Cl 0.00 0.00 0.00", "Ge 0.90 -0.71 2.11", "Ge 0.97 -0.60 -2.11", "Ge -0.89 0.61 3.04", "Ge -0.87 0.64 -3.04", "Ge -2.90 -0.34 -1.83", "Ge -0.69 2.86 1.82", "Ge 3.12 0.42 -1.66", "Ge 0.70 -3.08 1.66", "Ge 3.06 0.40 2.37", "Ge -3.03 -0.38 2.43", "Ge 0.70 -3.02 -2.39", "Ge -0.70 3.00 -2.44", "Ge -4.02 0.48 0.25", "Ge -1.84 3.63 -0.26", "Ge -2.84 -2.76 -1.11", "Ge 1.60 3.64 1.11", "Ge -1.66 -3.65 1.05", "Ge 2.83 2.84 -1.05", "Ge 4.21 -0.48 0.31", "Ge 1.92 -3.79 -0.33"]}, "in_the_perfect_crystal": {"nearest_atoms": "2 Ge at 2.27 Å", "host_atoms_that_moved_over_0.3_bonds": 2, "Lowdin_charge_e": -0.06, "moment_added_to_the_cell_muB": 0.0, "charge_correction_eV": 0.04, "atoms": ["Cl 0.00 0.00 0.00", "Ge 0.04 -2.10 0.86", "Ge 0.00 2.10 0.86", "Ge -1.22 2.37 -1.29", "Ge 1.25 -2.37 -1.28", "Ge 0.02 -1.25 -3.14", "Ge 0.01 1.25 -3.14", "Ge -2.40 -2.25 0.87", "Ge 2.43 2.24 0.86", "Ge -3.41 -1.23 -1.15", "Ge -3.43 1.26 -1.14", "Ge 3.44 1.23 -1.15", "Ge -1.21 2.16 2.96", "Ge 3.46 -1.26 -1.14", "Ge 1.24 -2.15 2.96"]}}, "notes_on_the_results": {"doubts": ["With the guest taken out again, with or without one displaced atom put back on its site, the dislocation relaxed up to 0.40 eV below the clean cell in r²SCAN. In every method such a fall is taken off the binding of each state whose core has changed in that way, which the main one's hasn't. A state that is only about halfway there is unsure by the whole fall, and a level includes any difference between its two charges' falls.", "In r²SCAN the clean cell would itself take up charge at that Fermi level, so the neutral line isn't the true reference there.", "Our DFT code warned of gap_may_close in HSE06 and the dielectric-dependent r²SCAN hybrid."]}, "run_times": ["r²SCAN relaxation of the host alone in the dipole's cell, with a search for lower electronic states, in our DFT code (576 atoms): 391 s on 32 vCPUs (AMD EPYC).", "a search of a defect's sites and shapes, with the learned potential PET-MAD, 2 runs (576 atoms): 181 to 394 s each on 16 vCPUs (AMD EPYC, Intel Xeon).", "r²SCAN relaxation of the defect in the dipole's cell, with a search for lower electronic states, in our DFT code, 8 runs (577 atoms): 29 to 65 s each on one H100.", "relaxations with a learned potential, and not DFT, 10 runs (577 atoms): 5 to 22 s each on one shared H100.", "r²SCAN relaxation of the host after the guest has left, in the dipole's cell, with a search for lower electronic states, in our DFT code, 2 runs (576 atoms): 31 to 43 s each on one H100.", "r²SCAN relaxation of the host after the guest has left, in the dipole's cell, with a search for lower electronic states, in our DFT code, 3 runs (576 atoms): 474 to 552 s each on 32 vCPUs (AMD EPYC).", "HSE06 single point of the defect in the dipole's cell, with a search for lower electronic states, in our DFT code, 2 runs (577 atoms): 53 to 54 s each on one H100.", "HSE06 single point of the host alone in the dipole's cell, with a search for lower electronic states, in our DFT code (576 atoms): 47 s on one H200.", "r²SCAN relaxation of carriers that the clean core traps, in the dipole's cell, with a search for lower electronic states, in our DFT code, 2 runs (576 atoms): 489 to 642 s each on 32 vCPUs (AMD EPYC).", "dielectric-dependent r²SCAN hybrid single point of the defect in the dipole's cell, with a search for lower electronic states, in our DFT code (577 atoms): 64 s on one H100.", "dielectric-dependent r²SCAN hybrid single point of the host alone in the dipole's cell, with a search for lower electronic states, in our DFT code (576 atoms): 63 s on one H100.", "r²SCAN relaxation of the host alone in the perfect supercell, with a search for lower electronic states, in our DFT code (576 atoms): 359 s on 32 vCPUs (AMD EPYC).", "r²SCAN relaxation of the defect in the perfect supercell, with a search for lower electronic states, in our DFT code, 12 runs (577 atoms): 29 to 58 s each on one H100.", "HSE06 single point of the defect in the perfect supercell, with a search for lower electronic states, in our DFT code, 3 runs (577 atoms): 51 to 59 s each on one H100.", "HSE06 single point of the host alone in the perfect supercell, with a search for lower electronic states, in our DFT code (576 atoms): 46 s on one H200.", "dielectric-dependent r²SCAN hybrid single point of the defect in the perfect supercell, with a search for lower electronic states, in our DFT code (577 atoms): 67 s on one H100.", "dielectric-dependent r²SCAN hybrid single point of the host alone in the perfect supercell, with a search for lower electronic states, in our DFT code (576 atoms): 62 s on one H200."]}